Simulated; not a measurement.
{"formula": "La2V3Si4", "space_group": "P2_1/c", "property": "relaxed structure and formation energy", "method": {"name": "r²SCAN", "program": "dft", "known_error": "On magnetic metals in our tests, it missed measured formation enthalpies by 0.08 eV per atom and volumes by 2% on average. Its competing phases and elements may have used any of our builds. Put on one zero, their energies agreed within 0.13 meV per atom in nine of ten, but about one magnetic run in fifty ended in another state."}, "notes": ["The hull is built from a list of measured and predicted phases of these elements, in the same method. Most of those were relaxed by a learned potential and then loosely by DFT, which in a few left the potential's cell as it was.", "In our tests the cohesive energies of 22 transition metals missed by 0.4 eV per atom on average, and a compound carries its elements' errors in proportion.", "The states at the Fermi level are averaged over about 0.1 eV.", "A label such as V1 counts that element's sites, in the structure's order.", "The formation energy is relative to double hcp La, bcc V and diamond Si.", "Our list of phases has no other structure of this formula, so none was compared.", "r²SCAN can give a metal moments that are too large, or that the real one lacks, and can choose the wrong order.", "r²SCAN's large moments on V made several metals' volumes over 5% too large in our tests."], "values": {"formation_energy_eV_per_atom": -0.508, "energy_above_hull_meV_per_atom": 197, "cohesive_energy_eV_per_atom": 5.01, "band_gap_eV": 0.0, "states_at_fermi_level_per_eV_per_atom": 0.41, "unenhanced_sommerfeld_coefficient_mJ_per_K2_per_mol_of_atoms": 0.97, "density_g_per_cm3": 5.45, "volume_Å3_per_atom": 18.4, "magnetic_order": "antiferromagnetic", "kind_of_order_is_decided_in_this_method": true, "net_moment_μB_per_formula_unit": 0.0, "dimensions_of_bonding": 3, "is_polar": false, "nearest_neighbours_Å": {"V–Si": 2.52, "La–Si": 2.95}, "neighbours": {"La": "7 Si at 2.95 to 3.20 Å, 8 V at 3.33 to 3.83 Å and 3 La (1 at 3.35 and 2 at 3.69 Å)", "V1": "6 Si (2 at 2.70, 2 at 2.73 and 2 at 2.76 Å), 4 V (2 at 3.02 and 2 at 3.06 Å) and 4 La (2 at 3.36 and 2 at 3.42 Å)", "V2": "6 Si at 2.52 to 2.95 Å, 2 V at 3.02 and 3.06 Å and 2 La at 3.33 and 3.46 Å", "Si1": "5 V at 2.52 to 2.76 Å, 1 Si at 2.60 Å and 3 La (2 at 2.98 and 1 at 3.00 Å)", "Si2": "4 V at 2.56 to 2.95 Å, 1 Si at 2.58 Å and 4 La at 2.95 to 3.20 Å"}, "lowest_mixture_of_other_formulas": [{"formula": "V5Si3", "space_group": "I4/mcm", "share_of_atoms": 0.533, "formation_energy_eV_per_atom": -0.622, "structure_is_from": "the Materials Project"}, {"formula": "LaSi", "space_group": "Cmcm", "share_of_atoms": 0.311, "formation_energy_eV_per_atom": -0.809, "structure_is_from": "the Materials Project"}, {"formula": "La3Si4", "space_group": "Immm", "share_of_atoms": 0.156, "formation_energy_eV_per_atom": -0.783, "structure_is_from": "Alexandria"}], "energy_above_that_mixture_meV_per_atom": 197}, "structure": {"cell": {"a": 7.13, "b": 7.072, "c": 6.947, "beta": 109.05}, "sites": [["La", "4e", 0.3184, 0.1615, 0.4405], ["V", "2a", 0, 0, 0], ["V", "4e", 0.2314, 0.6654, 0.2452], ["Si", "4e", -0.0043, 0.132, 0.6285], ["Si", "4e", 0.3966, 0.5544, 0.6117]], "relaxed_in": "r²SCAN", "before_relaxation": {"source": "a guess, made by putting other elements into a known structure and scaling its cell", "space_group": "P2_1/c", "cell": {"a": 6.979, "b": 6.988, "c": 6.835, "beta": 108.84}, "sites": [["La", "4e", 0.3127, 0.1695, 0.4358], ["V", "2a", 0, 0, 0], ["V", "4e", 0.244, 0.6761, 0.2524], ["Si", "4e", 0.007, 0.1258, 0.6287], ["Si", "4e", 0.4163, 0.5363, 0.6329]]}}, "notes_on_the_results": {"notes": ["DFT reaches this structure both by itself and after a learned potential has taken the relaxation's first steps. No distortion of lower symmetry was looked for, except any that an order of spins or orbitals brings, so the crystal may be unstable against one."]}, "run_times": {"relaxation_and_ground_state": ["The learned potential PET-OMat, first guess at the structure, which DFT may not use (18 atoms): 9 s on 4 vCPUs (AMD EPYC).", "r²SCAN single point, 2 runs (18 atoms, 36 k-points, spin-polarised): 1.9 to 6.5 min each on 4 vCPUs (AMD EPYC).", "r²SCAN relaxation, 4 runs (spin-polarised): from 22 s (18 atoms, 48 k-points, 6 steps) to 59 s (18 atoms, 150 k-points, 7 steps) on 16 vCPUs (AMD EPYC), summing to 3.1 min.", "r²SCAN single point, 22 runs: from 10 s (18 atoms, 150 k-points, light settings) to 71 s (18 atoms, 150 k-points, spin-polarised, light settings) on 16 vCPUs (AMD EPYC), summing to 13 min.", "r²SCAN single point with band energies (36 atoms, 140 k-points, bands at 124 k-points, spin-polarised): 2.3 min on 16 vCPUs (AMD EPYC).", "Together these used 5.4 vCPU-hours."]}}